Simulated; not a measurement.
{"material": "amorphous Hf₆₀Al₄₀ oxide", "family": "amorphous high-κ oxides", "design": {"base": "Hf", "second": "Al", "second_percent": 40, "third": null, "third_percent": 0, "fourth": null, "fourth_percent": 0, "nitrogen": 0}, "nominal_atomic_percent": {"Al": 14.29, "Hf": 21.43, "O": 64.29}, "method": "One cell of this glass, which learned potentials quenched from the melt and DFT then relaxed. One cell's values scatter about the glass's. Springs kept the hot anions from pairing. So fast a quench leaves more disorder than a real glass has, and the composition may really crystallise or unmix. VASP then calculated the cells in r²SCAN+rVV10 at one k-point, without spin. A cell counts as relaxed if no force is over 0.15 eV/Å. A learned potential proposes how the ions follow a strain or a field, and directions in which it slides are pinned. That can leave one cell's modulus a fifth too high. The moduli are Voigt's averages, an upper bound. Neighbours are counted within 1.32 times the cation's usual distance to its three nearest anions, and their means are over the cations. The mean bond length averages each kind of bond's median. The formation energy is from the elements' crystals and molecules, whose runs had their own cutoff and k-meshes, with no correction. The electrons' responses are plain r²SCAN's. The spectrum is of independent electrons on a finer mesh, with the empty bands raised by HSE06's shift. Tauc's line is fitted where α is 30,000 to 200,000 per cm, and no gap is given where it ends well below the cells' lowest transitions. The index is at 633 nm, from ε∞ in a finite field, with that spectrum's dispersion.", "check_against_measurements": {"summary": "Against measurements on dense films and bulk glasses of oxides and oxynitrides, this method's mean error, and its root-mean-square error in a change, were: density 1% low and 5% (45 cases); Young's modulus 18% low and 21% (29 cases); index 1% high and 3% (34 cases); dielectric constant κ 3% low and 37% (76 cases); Tauc gap 13% low and 23% (31 cases, and 1 with no value). Over amorphous materials of all sorts, they were 1% high and 2% for 50 bond lengths, and 1% high and 13% for 53 coordination numbers. No formation energy or thermal conductivity was compared.", "properties": {"density": {"bar": "met", "least_change_taken_as_resolved": "12%"}, "Young's modulus": {"bar": "missed, with an error in a change of 21% (23% among films), against a bar of 11% and 64% for predicting no change", "least_change_taken_as_resolved": "26%"}, "refractive index": {"bar": "missed, with an error in a change of 4.1% among films, against a bar of 3.5% and 19% for predicting no change", "least_change_taken_as_resolved": "7%"}, "dielectric constant κ": {"bar": "missed, with an error in a change of 37% (45% among films), against a bar of 15% and 90% for predicting no change", "least_change_taken_as_resolved": "57%"}, "Tauc gap": {"bar": "missed, with an error in a change of 23%, against a bar of 9% and 39% for predicting no change", "least_change_taken_as_resolved": "26%"}, "mean bond length": {"bar": "missed, with an error in a change of 2.7% among films, against a bar of 2% and 22% for predicting no change", "least_change_taken_as_resolved": "4%"}, "mean coordination number": {"bar": "missed, with an error in a change of 13% (15% among films), against a bar of 10% and 69% for predicting no change", "least_change_taken_as_resolved": "17%"}}}, "atoms_in_the_cell": {"Al": 14, "Hf": 21, "O": 63}, "density_g_per_cm3": 7.318, "youngs_modulus_gpa": 155.409, "mean_coordination": 5.571, "mean_bond_length_angstrom": 2.005, "formation_energy_ev_per_atom": -3.536, "bulk_modulus_gpa": 135.957, "shear_modulus_gpa": 59.34, "failures": [], "structure_from_the_learned_potential": {"cubic_cell_side_angstrom": 10.535, "positions_angstrom": {"Al": [[2.819, 8.536, 0.688], [6.217, 4.187, 3.729], [6.295, 7.342, 7.972], [0.384, 3.631, 10.032], [2.737, 5.908, 9.642], [8.568, 4.927, 7.98], [3.025, 0.87, 1.788], [0.978, 3.371, 2.644], [6.455, 3.002, 6.685], [0.641, 0.41, 1.197], [8.667, 4.405, 1.457], [2.486, 2.686, 5.49], [1.623, 8.316, 4.546], [10.258, 6.353, 9.983]], "Hf": [[9.442, 7.174, 6.583], [5.565, 2.214, 1.515], [8.299, 1.193, 2.911], [7.805, 2.628, 9.779], [4.144, 5.214, 6.511], [5.384, 0.703, 4.348], [0.653, 6.343, 2.116], [0.214, 0.973, 5.043], [4.876, 8.127, 4.948], [3.785, 2.606, 9.218], [8.995, 4.548, 4.636], [8.554, 8.519, 3.896], [5.663, 5.263, 0.16], [1.836, 7.878, 7.761], [7.762, 10.42, 7.203], [0.301, 0.835, 8.384], [3.793, 5.807, 2.76], [3.196, 10.533, 6.642], [6.117, 8.729, 1.911], [5.646, 10.155, 9.721], [9.1, 9.288, 0.105]], "O": [[4.724, 9.51, 3.29], [8.889, 6.645, 4.693], [1.514, 1.8, 1.791], [2.097, 9.908, 1.591], [1.612, 1.61, 6.68], [7.553, 4.668, 0.04], [6.452, 2.318, 3.469], [8.392, 8.848, 6.049], [6.291, 9.125, 8.028], [9.495, 5.943, 1.123], [7.055, 0.959, 8.99], [7.794, 2.556, 1.318], [9.142, 9.909, 8.65], [2.549, 7.085, 1.639], [5.069, 9.903, 5.827], [9.709, 4.765, 9.26], [5.197, 4.217, 2.098], [4.861, 5.22, 4.418], [2.22, 4.67, 2.416], [4.162, 0.727, 8.369], [0.536, 10.452, 10.114], [7.771, 4.704, 2.982], [7.198, 10.319, 3.794], [0.014, 4.811, 3.418], [4.85, 3.549, 7.408], [1.219, 5.378, 10.373], [7.899, 6.568, 7.894], [3.776, 4.591, 10.124], [5.466, 6.861, 6.472], [9.583, 0.888, 6.687], [9.284, 2.414, 4.158], [3.925, 1.444, 0.363], [1.768, 10.079, 4.912], [1.329, 2.469, 4.2], [2.653, 4.356, 5.679], [4.162, 1.531, 2.879], [0.762, 7.684, 5.975], [6.706, 1.351, 6.19], [5.456, 6.46, 9.191], [7.004, 4.064, 5.383], [9.744, 2.257, 9.39], [3.895, 1.628, 5.488], [1.642, 9.871, 7.852], [7.056, 8.847, 10.411], [3.139, 7.294, 4.175], [6.552, 7.814, 3.827], [10.295, 3.497, 1.219], [10.508, 7.918, 0.344], [5.286, 6.748, 1.572], [2.816, 5.972, 7.855], [9.542, 5.028, 6.531], [7.524, 3.554, 7.973], [1.769, 2.683, 9.296], [5.696, 3.02, 10.135], [9.43, 0.344, 1.395], [6.315, 0.337, 1.237], [10.528, 7.132, 8.36], [8.22, 8.55, 1.96], [3.269, 8.456, 6.48], [9.694, 10.322, 3.876], [0.36, 7.863, 3.348], [4.465, 9.138, 0.481], [2.601, 7.709, 9.671]]}}, "structure_relaxed_by_dft": {"cubic_cell_side_angstrom": 10.522, "positions_angstrom": {"Al": [[2.814, 8.534, 0.69], [6.208, 4.19, 3.726], [6.289, 7.319, 7.952], [0.394, 3.621, 10.017], [2.749, 5.903, 9.638], [8.564, 4.907, 7.979], [3.018, 0.871, 1.796], [0.973, 3.372, 2.64], [6.452, 3.004, 6.684], [0.634, 0.419, 1.191], [8.651, 4.396, 1.453], [2.467, 2.692, 5.501], [1.607, 8.298, 4.527], [10.247, 6.339, 9.968]], "Hf": [[9.437, 7.149, 6.575], [5.551, 2.219, 1.516], [8.276, 1.185, 2.9], [7.806, 2.605, 9.776], [4.148, 5.212, 6.502], [5.374, 0.709, 4.353], [0.65, 6.333, 2.09], [0.208, 0.974, 5.022], [4.854, 8.126, 4.936], [3.791, 2.604, 9.21], [8.981, 4.546, 4.625], [8.542, 8.502, 3.895], [5.668, 5.254, 0.155], [1.843, 7.856, 7.747], [7.737, 10.402, 7.182], [0.273, 0.797, 8.36], [3.789, 5.799, 2.745], [3.191, 10.522, 6.642], [6.114, 8.724, 1.909], [5.641, 10.14, 9.699], [9.099, 9.268, 0.114]], "O": [[4.706, 9.495, 3.293], [8.876, 6.629, 4.684], [1.509, 1.804, 1.789], [2.087, 9.903, 1.588], [1.588, 1.598, 6.668], [7.554, 4.649, 0.014], [6.441, 2.322, 3.473], [8.384, 8.825, 6.041], [6.279, 9.098, 8.015], [9.461, 5.94, 1.11], [7.045, 0.948, 8.97], [7.782, 2.566, 1.326], [9.121, 9.901, 8.634], [2.558, 7.087, 1.646], [5.069, 9.893, 5.828], [9.725, 4.752, 9.235], [5.201, 4.22, 2.09], [4.847, 5.206, 4.413], [2.221, 4.661, 2.407], [4.161, 0.716, 8.366], [0.525, 10.417, 10.103], [7.756, 4.706, 2.977], [7.174, 10.307, 3.8], [0.005, 4.81, 3.397], [4.851, 3.548, 7.404], [1.227, 5.387, 10.375], [7.89, 6.547, 7.893], [3.781, 4.585, 10.134], [5.469, 6.85, 6.449], [9.552, 0.87, 6.661], [9.275, 2.417, 4.14], [3.916, 1.458, 0.377], [1.756, 10.056, 4.909], [1.328, 2.475, 4.195], [2.637, 4.361, 5.689], [4.154, 1.534, 2.885], [0.765, 7.673, 5.969], [6.689, 1.355, 6.181], [5.436, 6.449, 9.168], [6.992, 4.066, 5.379], [9.746, 2.239, 9.381], [3.877, 1.634, 5.496], [1.647, 9.852, 7.859], [7.051, 8.841, 10.4], [3.121, 7.272, 4.18], [6.549, 7.807, 3.814], [10.28, 3.499, 1.213], [10.515, 7.9, 0.359], [5.29, 6.746, 1.56], [2.825, 5.964, 7.852], [9.531, 5.009, 6.524], [7.53, 3.527, 7.969], [1.787, 2.712, 9.283], [5.696, 3.01, 10.117], [9.406, 0.362, 1.37], [6.329, 0.35, 1.252], [10.512, 7.13, 8.357], [8.219, 8.566, 1.953], [3.279, 8.446, 6.474], [9.67, 10.318, 3.848], [0.343, 7.851, 3.339], [4.457, 9.151, 0.491], [2.608, 7.703, 9.663]]}}, "run_times": ["melt and quench on the learned potential PET-MAD-S 1.6 (with VASP's single points, to correct its pressure), 6 runs (98 atoms): 2,858 to 6,653 s each on 4 vCPUs (Intel Xeon).", "r²SCAN+rVV10 relaxation in VASP, 6 runs (98 atoms): 214 to 661 s each on 16 vCPUs (AMD EPYC).", "r²SCAN response to a field in VASP, 4 runs (98 atoms): 679 to 1,052 s each on 16 vCPUs (AMD EPYC).", "r²SCAN+rVV10 force constants in VASP, 4 runs (98 atoms): 502 to 835 s each on 16 vCPUs (AMD EPYC, Intel Xeon).", "r²SCAN+rVV10 elastic constants in VASP, 6 runs (98 atoms): 695 to 1,379 s each on 16 vCPUs (AMD EPYC, Intel Xeon).", "HSE06 levels in VASP, 4 runs (98 atoms): 125 to 181 s each on 16 vCPUs (AMD EPYC).", "r²SCAN optical spectrum in VASP, 4 runs (98 atoms): 430 to 531 s each on 16 vCPUs (AMD EPYC)."]}